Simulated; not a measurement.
{"formula": "C16H12F5NO2", "space_group": "P2_1", "property": "Bader charges", "method": {"name": "r²SCAN+rVV10, with Bader's analysis of the density", "program": "our DFT code", "known_error": "In our tests on over 100 crystals, our DFT code's and VASP's mean charges of an element differed by 0.01 e in the median, and by about 0.3 e at most, in perchlorates, where our DFT code's match a calculation with all the electrons."}, "notes": ["Sites are numbered by element in the order of the structure's list, and are given only where an element's atoms differ by 0.05 e or more.", "A Bader charge is not an oxidation state: in a salt it's usually smaller, and in an alloy it also counts how the atoms share the space.", "Our own script averages the atoms' charges, and gives any maximum of the density on a bond between two like atoms of a non-metal or metalloid to those atoms.", "The remaining notes are on the crystal's structure and ground state.", "In a crystal of molecules, the gap in r²SCAN+rVV10 was typically 35 to 45% narrower than by G₀W₀ in our tests."], "values": {"mean_charges_e": {"C": 0.38, "H": 0.08, "O": -1.2, "N": -1.34, "F": -0.67}, "charges_of_unlike_sites_e": {"C1": -0.02, "C2": -0.03, "C3": 0.62, "C4": 0.02, "C5": 1.59, "C6": 0.45, "C7": 0.5, "C8": 0.65, "C9": 0.08, "C10": 0.35, "C11": -0.02, "C12": 0.64, "C13": 0.01, "C14": 0.64, "C15": -0.02, "C16": 0.64, "H1": 0.05, "H2": 0.04, "H3": 0.05, "H4": 0.05, "H5": 0.03, "H6": 0.04, "H7": 0.05, "H8": 0.05, "H9": 0.05, "H10": 0.02, "H11": 0.04, "H12": 0.51, "O1": -1.16, "O2": -1.23}, "mean_basin_volumes_Å3": {"C": 9.1, "H": 6.2, "O": 15.2, "N": 13.0, "F": 15.4}}, "structure": {"cell": {"a": 4.701, "b": 10.259, "c": 14.524, "beta": 96.96}, "sites": [["C", "2a", -0.0106, 0, 0.2805], ["C", "2a", 0.0332, 0.1264, 0.4282], ["C", "2a", 0.0899, 0.1403, 0.9722], ["C", "2a", 0.0976, 0.116, 0.3369], ["C", "2a", 0.1194, 0.2133, 0.1367], ["C", "2a", 0.1304, 0.6671, 0.3944], ["C", "2a", 0.1385, 0.2297, 0.4841], ["C", "2a", 0.1579, 0.1466, 0.8821], ["C", "2a", 0.2152, 0.2221, 0.042], ["C", "2a", 0.2655, 0.2132, 0.3027], ["C", "2a", 0.318, 0.3221, 0.4503], ["C", "2a", 0.3549, 0.2385, 0.8598], ["C", "2a", 0.3813, 0.3156, 0.3597], ["C", "2a", 0.4085, 0.3146, 0.0173], ["C", "2a", 0.434, 0.9172, 0.6774], ["C", "2a", 0.4779, 0.3236, 0.9275], ["H", "2a", 0.0552, 0.4203, 0.6739], ["H", "2a", 0.0597, 0.5659, 0.3862], ["H", "2a", 0.0976, 0.5514, 0.5457], ["H", "2a", 0.1658, 0.7066, 0.3273], ["H", "2a", 0.1448, 0.9679, 0.2353], ["H", "2a", 0.2082, 0.523, 0.7643], ["H", "2a", 0.2335, 0.8753, 0.6952], ["H", "2a", 0.3294, 0.6718, 0.4417], ["H", "2a", 0.4074, 0.3994, 0.496], ["H", "2a", 0.3811, 0.9937, 0.6261], ["H", "2a", 0.4583, 0.4616, 0.2594], ["H", "2a", 0.4663, 0.7206, 0.8041], ["O", "2a", 0.0839, 0.2473, 0.5729], ["O", "2a", 0.1385, 0.7071, 0.8569], ["N", "2a", 0.326, 0.2117, 0.2091], ["F", "2a", 0.0396, 0.0635, 0.8181], ["F", "2a", 0.0967, 0.5494, 1.0093], ["F", "2a", 0.3387, 0.9142, 0.0946], ["F", "2a", 0.4255, 0.2451, 0.774], ["F", "2a", 0.5244, 0.4014, 0.0788]], "relaxed_in": "r²SCAN+rVV10", "starting_structure": "a measured one from the Crystallography Open Database"}, "ground_state": {"method": "r²SCAN+rVV10", "program": "our DFT code", "energy_above_hull_meV_per_atom": 332, "magnetic_order": "none"}, "notes_on_the_results": {"notes": ["The remaining notes are on the crystal's structure and ground state.", "Its volume ends 6% smaller than in the measured structure from which it began. The calculation leaves out thermal and zero-point expansion."]}, "run_times": {"this_property": ["Our DFT code, r²SCAN+rVV10 single point with Bader charges (72 atoms, 72 k-points): 69 s on 16 vCPUs (Intel Xeon)."]}}